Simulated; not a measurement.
{"formula": "KCaCuF6", "space_group": "Imma", "property": "electric field gradients and quadrupole couplings", "method": {"name": "r²SCAN", "program": "dft", "known_error": "In our tests on 74 crystals, none a known magnet or with a U, 83 quadrupole couplings lay typically 10% from the measured ones, but small ones can be far off, and in four salts with nearly degenerate d orbitals Fe's Mössbauer splittings were mostly 1.6 to 3 times too large."}, "notes": ["The gradients are for atoms at rest. Vzz is the tensor's principal value of largest size. A coupling is the size of eQVzz/h, for the isotope's tabulated quadrupole moment Q (Stone, IAEA, INDC(NDS)-0833, 2021). A site's number counts its element's sites in the structure's order.", "The gradients are those of the magnetic state, whose order, uneven filling of the orbitals or slight distortion can give a site a gradient or an asymmetry that the structure's symmetry forbids. Where it makes a site's atoms differ, the largest is given. An NQR line leaves out the hyperfine field of that order, which would split it.", "The remaining notes are on the crystal's structure and ground state.", "r²SCAN can choose the wrong magnetic order, or give one to a crystal that really has none."], "caution": "Some of these results are doubtful; see the notes after them.", "values": {"sites": {"K": {"Vzz_1e21_V_per_m2": 1.23, "asymmetry": 0.13, "isotope": "39K", "quadrupole_coupling_size_MHz": 1.79, "highest_NQR_line_MHz": 0.899}, "Ca": {"Vzz_1e21_V_per_m2": 4.4, "asymmetry": 0.98, "isotope": "43Ca", "quadrupole_coupling_size_MHz": 4.34, "highest_NQR_line_MHz": 0.836}, "Cu": {"Vzz_1e21_V_per_m2": 8.06, "asymmetry": 0.04, "Vzz_axis": "towards a neighbouring F", "isotope": "63Cu", "quadrupole_coupling_size_MHz": 42.9, "highest_NQR_line_MHz": 21.4}, "F1": {"Vzz_1e21_V_per_m2": 14.7, "asymmetry": 0.31}, "F2": {"Vzz_1e21_V_per_m2": -0.73, "asymmetry": 0.06}, "F3": {"Vzz_1e21_V_per_m2": 12.7, "asymmetry": 0.18}}}, "structure": {"cell": {"a": 7.473, "b": 7.163, "c": 9.757}, "sites": [["K", "4e", 0, 0.25, 0.6542], ["Ca", "4c", 0.25, 0.25, 0.25], ["Cu", "4a", 0, 0, 0], ["F", "4e", 0, 0.25, 0.0625], ["F", "4e", 0, 0.25, 0.3692], ["F", "16j", 0.1764, 0.0338, 0.8666]], "relaxed_in": "r²SCAN", "starting_structure": "a calculated one from the Alexandria database"}, "ground_state": {"method": "r²SCAN", "program": "dft", "energy_above_hull_meV_per_atom": 26, "magnetic_order": "antiferromagnetic"}, "notes_on_the_results": {"notes": ["Among the atoms of Cu, Vzz lies along 2 different directions.", "By Löwdin's projections, Cu's d orbitals hold 8.79 electrons, and dxy + dx²−y² − (dxz + dyz)/2 − dz² is +0.08, with z along the axis of Vzz. These counts move charge from anions to cations, so they compare only between sites with like neighbours, and to about 0.03 electron. A positive imbalance makes Vzz more positive, but uneven p orbitals, which aren't counted, often outweigh it.", "Where the asymmetry is near 1, Vzz's sign and axis say little.", "The remaining notes are on the crystal's structure and ground state.", "Without a U, the gap in r²SCAN of a compound with moments on an open d shell can be several times too narrow."]}, "run_times": {"this_property": ["r²SCAN single point with electric field gradients (18 atoms, 144 k-points, spin-polarised): 14 s on 16 vCPUs (AMD EPYC).", "r²SCAN single point (18 atoms, 144 k-points, spin-polarised): 63 s on 16 vCPUs (Intel Xeon).", "Together these used 21 vCPU-minutes."]}}